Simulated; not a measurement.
{"formula": "Ba6N3HCl2", "space_group": "P-3m1", "property": "effective masses", "method": {"name": "r²SCAN+rVV10 without spin–orbit coupling or phonons, as the bare bands' conductivity masses, averaged over each edge's carriers at 300 K", "program": "The DFT code and BoltzTraP2 26.3.1", "known_error": "In our tests against HSE06 with spin–orbit coupling, r²SCAN's mean masses were 8% off for the electrons of 12 semiconductors and 13% off for the holes of nine, which were mostly too light."}, "notes": ["A carrier's mass is the harmonic mean over directions.", "The distance to the next band is the least at one k-point, among the states within 0.1 eV of the edge.", "The remaining notes are on the crystal's structure and ground state.", "The gap in r²SCAN+rVV10 is typically 20 to 30% too narrow, by our tests."], "structure": {"cell": {"a": 4.046, "c": 22.015}, "sites": [["Ba", "2c", 0, 0, 0.2792], ["Ba", "2d", "1/3", "2/3", 0.0672], ["Ba", "2d", "1/3", "2/3", 0.5861], ["N", "1a", 0, 0, 0], ["N", "2d", "1/3", "2/3", 0.346], ["H", "1b", 0, 0, 0.5], ["Cl", "2d", "1/3", "2/3", 0.8268]], "relaxed_in": "r²SCAN+rVV10", "starting_structure": "a calculated one, made by putting other elements into a structure from the Materials Project or the Crystallography Open Database and relaxing it with the learned potential PET-OMat"}, "values": {"electron_mass_mₑ": 0.71, "electron_masses_by_direction_mₑ": {"in the ab plane": 0.63, "along c": 0.92}, "electron_density_of_states_mass_mₑ": 1.5, "effective_density_of_conduction_states_at_300_K_per_cm3": 4.8e+19, "conduction_bottom_at": "M", "distance_to_the_next_conduction_band_eV": 0.05, "hole_mass_mₑ": 2.4, "hole_masses_by_direction_mₑ": {"in the ab plane": 2.1, "along c": 3.3}, "hole_density_of_states_mass_mₑ": 5.5, "effective_density_of_valence_states_at_300_K_per_cm3": 3.3e+20, "valence_top_at": "L", "distance_to_the_next_valence_band_eV": 0.0}, "ground_state": {"method": "r²SCAN+rVV10", "program": "dft", "energy_above_hull_meV_per_atom": 7, "magnetic_order": "none"}, "run_times": {"this_property": ["r²SCAN+rVV10 single point with band energies, 2 runs (12 atoms, 36 k-points): 12 s (bands at 28 k-points) and 14 s (bands at 30 k-points) on 4 vCPUs (Intel Xeon).", "r²SCAN+rVV10 single point with band energies, 4 runs (12 atoms, 36 k-points): from 5 s (bands at 109 k-points) to 17 s (bands at 320 k-points) on 16 vCPUs, summing to 47 s.", "BoltzTraP2, band interpolation and Boltzmann transport (12 atoms, 12 bands, 349 irreducible k-points): 19 s on 4 vCPUs (Intel Xeon).", "Together these used 16 vCPU-minutes."]}}